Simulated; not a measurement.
{"material": "amorphous Hf₆₄Al₂₉Zr₇ oxide", "nominal_atomic_percent": {"Al": 10.16, "Hf": 22.42, "O": 64.97, "Zr": 2.45}, "how_its_cells_were_made": "The learned potential PET-MAD-S 1.6 cooled 6 melts of about 99 atoms (starting temperature 4000 to 4400 K) at 87 to 98 K/ps, with its pressure corrected to DFT's, to 45% of their starting temperature, and then to 300 K in a few ps. VASP, in r²SCAN+rVV10 without spin, then relaxed each glass's atoms and volume at 0 K. Springs kept the hot anions from pairing. So fast a quench leaves more disorder than a real glass has, and the composition may really crystallise or unmix.", "cell": "Number 2 of 6. One cell's values scatter about the glass's.", "atoms_in_the_cell": {"Al": 10, "Hf": 23, "O": 65, "Zr": 2}, "structure": {"method": "A learned potential's quench, last relaxed in r²SCAN+rVV10 by our DFT code.", "cubic_cell_side_angstrom": 10.637, "positions_angstrom": {"Al": [[5.61, 2.58, 9.05], [0.7, 1.75, 9.15], [3.56, 5.84, 5.09], [1.7, 6.74, 7.45], [4.82, 7.0, 7.65], [7.37, 5.4, 7.05], [10.36, 4.75, 6.44], [1.39, 9.25, 5.19], [1.28, 4.74, 10.33], [4.7, 2.89, 5.95]], "Hf": [[6.42, 5.51, 9.75], [7.87, 0.54, 1.52], [2.88, 4.39, 2.42], [1.27, 1.63, 5.72], [4.4, 10.18, 0.05], [6.9, 1.45, 4.55], [0.29, 9.36, 0.05], [9.0, 9.87, 5.06], [5.26, 2.6, 1.22], [2.54, 3.79, 7.71], [8.74, 3.16, 10.52], [3.79, 10.56, 3.96], [8.15, 2.42, 7.38], [5.98, 8.11, 1.99], [1.73, 1.23, 1.85], [9.76, 3.58, 3.3], [2.42, 9.68, 7.88], [8.99, 6.3, 0.93], [6.47, 4.82, 3.81], [3.07, 7.25, 10.24], [6.49, 10.0, 7.7], [9.34, 7.87, 8.19], [9.23, 6.86, 4.24]], "O": [[4.44, 7.15, 5.8], [1.57, 8.24, 6.55], [0.19, 10.49, 5.63], [2.59, 8.89, 3.94], [6.14, 8.08, 7.21], [1.07, 3.44, 2.42], [2.78, 10.42, 5.91], [1.35, 7.6, 0.64], [9.63, 7.65, 10.22], [7.75, 3.17, 3.76], [7.13, 1.99, 0.26], [8.86, 8.07, 6.07], [7.99, 6.32, 8.48], [9.32, 2.3, 1.61], [4.69, 1.44, 10.21], [8.2, 9.48, 8.41], [5.31, 9.25, 3.67], [4.67, 4.45, 4.94], [0.05, 8.4, 4.24], [7.73, 4.72, 0.5], [3.26, 2.58, 1.56], [2.05, 1.12, 3.83], [0.47, 9.09, 8.63], [6.59, 1.33, 8.17], [10.26, 6.85, 2.41], [1.01, 9.81, 1.96], [5.06, 4.25, 2.38], [10.61, 6.26, 7.34], [2.88, 2.84, 5.89], [4.61, 9.93, 8.57], [8.51, 1.05, 6.01], [4.41, 2.99, 7.77], [4.21, 8.1, 1.1], [5.22, 3.94, 10.26], [6.83, 10.0, 5.66], [4.94, 6.83, 9.55], [2.62, 9.37, 10.02], [7.31, 6.04, 5.37], [10.41, 2.41, 4.64], [0.67, 3.37, 6.97], [2.54, 5.47, 6.51], [1.65, 3.21, 9.53], [2.58, 6.04, 3.61], [10.23, 4.75, 0.15], [7.07, 7.04, 0.69], [5.71, 5.43, 7.65], [9.62, 2.17, 8.91], [9.18, 10.1, 0.64], [0.89, 0.83, 10.62], [10.28, 5.14, 4.72], [3.52, 0.14, 1.85], [1.95, 5.7, 8.99], [8.72, 4.27, 6.78], [8.34, 0.28, 3.48], [2.59, 5.35, 0.77], [5.71, 6.67, 3.4], [3.16, 7.64, 8.17], [7.25, 3.64, 8.84], [4.89, 1.35, 4.98], [6.11, 1.41, 2.64], [6.55, 2.95, 6.01], [8.32, 5.47, 2.91], [7.84, 8.26, 3.65], [1.59, 1.01, 7.85], [6.27, 9.89, 0.93]], "Zr": [[6.24, 7.99, 5.11], [1.41, 7.88, 2.64]]}}, "density": {"method": "The volume that VASP's r²SCAN+rVV10 gave after the learned potential's quench.", "known_error": "It was 4% from the measured density (root mean square) in 45 oxide glasses and dense films.", "g_per_cm3": 7.72}, "thermal_conductivity": {"method": "Calculated by the harmonic theory of Allen and Feldman, in r²SCAN+rVV10 without spin, by our plane-wave PAW DFT code. That relaxed the cell's atoms again at its volume, to 0.003 eV/Å, and found its force constants by perturbation theory, at 500 eV and Γ. They were interpolated to 4×4×4 wavevectors, with the long-ranged forces of the Born charges. A mode's diffusivity sums its couplings to the others by the heat flux, and we gave that sum's delta function a Gaussian's standard deviation of 1.2 meV, which is four spacings of the lower half of the modes. The modes have Bose–Einstein statistics, and the structure is frozen at every temperature. Anharmonicity, the long free paths of sound waves, any electrons' heat and a film's interfaces are left out.", "known_error": "It usually reads low, and it failed its check on films. For about 55 bulk oxide glasses at room temperature, it gave a median 0.8 of the measured value, and 0.65 to 1.1 for eight in ten. About a quarter of those were measured as diffusivities, which we multiplied by our own heat capacities. For 19 oxide and nitride films the median was 0.8 too, but that range was 0.5 to 1.6, and it predicted the changes between one laboratory's films no better than assuming none. In–Zn and In–Ga–Zn oxides read 0.45 to 0.75, and no oxide of Hf or Zr could be checked. Other temperatures are nearly unchecked, and the cold values can be much lower still, as Si₃N₄'s was at 100 K.", "at_300_k_w_per_m_k": 0.848, "along_x_y_and_z_at_300_k_w_per_m_k": [0.833, 0.837, 0.874], "by_temperature_w_per_m_k": {"100 K": 0.378, "150 K": 0.544, "200 K": 0.676, "250 K": 0.775, "300 K": 0.848, "400 K": 0.942, "500 K": 0.996, "600 K": 1.03}}, "dielectric_response": {"method": "Perturbation theory in r²SCAN+rVV10 by our DFT code, on a shifted 2×2×2 mesh, with the ions' part from the harmonic modes at Γ. One soft mode can dominate that part in a cell.", "known_error": "These weren't themselves checked against measurements. In 356 oxide cells both constants were a median 2% above those of a method in VASP, whose static constant erred by about 25% against measured oxides. That one was 1.6 to 1.8 times too high for five of nine films with much La or Zr, and only 0.4 to 0.6 of the four highest measured constants, those of Nb₂O₅, SrTa₂O₆, LaLuO₃ and a bismuth borate.", "electronic_dielectric_constant": 4.0, "static_dielectric_constant": 17.7, "mean_born_charges_e": {"Al": 2.98, "Hf": 4.95, "O": -2.36, "Zr": 4.84}}, "run_times": ["r²SCAN+rVV10 relaxation, perturbation theory with a field and Allen–Feldman sums in our DFT code (100 atoms): 739 s on 16 vCPUs (AMD EPYC)."]}